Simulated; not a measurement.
{"formula": "TaPtGa", "space_group": "F-43m", "property": "relaxed structure and formation energy", "method": {"name": "r²SCAN", "program": "our DFT code", "known_error": "On alloys and other crystals with few anions or none in our tests, it missed measured formation enthalpies by 0.05 eV per atom and volumes by 1.5% on average. Its competing phases and elements may have used one too. Put on one zero, their energies agreed within 0.13 meV per atom in nine of ten, but about one magnetic run in fifty ended in another state."}, "notes": ["A learned potential took the relaxation's first steps, and DFT finished it. No distortion of lower symmetry was looked for, except any that an order of spins or orbitals brings, so the crystal may be unstable against one.", "The values with spin–orbit coupling rest on a further run, with no atom moved. All the others leave it out. In our tests on six compounds, our DFT code and VASP differed by 0.01 eV per atom on average in the coupling's effect on the formation energy.", "The hull is built from a list of measured and predicted phases of these elements, in the same method. Most of those were relaxed by a learned potential and then loosely by DFT, which in a few left the potential's cell as it was.", "In our tests the cohesive energies of 22 transition metals missed by 0.4 eV per atom on average, and a compound carries its elements' errors in proportion.", "The formation energy is relative to bcc Ta, fcc Pt and α-Ga.", "Our list of phases has no other structure of this formula, so none was compared.", "In an intermetallic compound, boride, carbide or silicide of a transition metal, the gap in r²SCAN can be too wide as well as too narrow.", "With spin–orbit coupling a gap in r²SCAN is usually too narrow, so it needn't be nearer the real one than the gap without."], "values": {"formation_energy_eV_per_atom": -0.692, "energy_above_hull_meV_per_atom": 0, "cohesive_energy_eV_per_atom": 6.18, "band_gap_eV": 1.26, "gap_is_direct": false, "least_direct_gap_eV": 1.27, "density_g_per_cm3": 13.58, "volume_Å3_per_atom": 18.16, "magnetic_order": "none", "formation_energy_with_spin_orbit_eV_per_atom": -0.705, "band_gap_with_spin_orbit_eV": 1.1, "least_direct_gap_with_spin_orbit_eV": 1.24, "dimensions_of_bonding": 3, "is_polar": false, "nearest_neighbours_Å": {"Pt–Ga": 2.61, "Ta–Pt": 2.61}, "neighbours": {"Ta": "4 Pt at 2.61 Å and 6 Ga at 3.01 Å", "Pt": "4 Ga at 2.61 Å and 4 Ta at 2.61 Å", "Ga": "4 Pt at 2.61 Å and 6 Ta at 3.01 Å"}, "lowest_mixture_of_other_formulas": [{"formula": "Ta3Ga2", "space_group": "P4/mbm", "share_of_atoms": 0.357, "formation_energy_eV_per_atom": -0.364, "structure_is_from": "the Materials Project"}, {"formula": "TaPt2", "space_group": "Cmcm", "share_of_atoms": 0.357, "formation_energy_eV_per_atom": -0.817, "structure_is_from": "the Materials Project"}, {"formula": "PtGa2", "space_group": "Fm-3m", "share_of_atoms": 0.286, "formation_energy_eV_per_atom": -0.63, "structure_is_from": "the Materials Project"}], "energy_above_that_mixture_meV_per_atom": -90}, "structure": {"cell": {"a": 6.018}, "sites": [["Ta", "4a", 0, 0, 0], ["Pt", "4c", 0.25, 0.25, 0.25], ["Ga", "4b", 0.5, 0.5, 0.5]], "relaxed_in": "r²SCAN", "before_relaxation": {"source": "a calculated one from the Open Quantum Materials Database", "space_group": "F-43m", "cell": {"a": 6.055}, "sites": [["Ta", "4a", 0, 0, 0], ["Pt", "4c", 0.25, 0.25, 0.25], ["Ga", "4b", 0.5, 0.5, 0.5]]}}, "notes_on_the_results": {"notes": ["The relaxed crystal is itself among the listed phases, one from OQMD.", "No moments survive from a start with parallel spins.", "The band gap is indirect, from W to X. The least direct gap lies at X."]}, "run_times": {"relaxation_and_ground_state": ["The learned potential PET-MAD, first guess at the structure, which DFT may not use (3 atoms): 19 s on 4 vCPUs (AMD EPYC).", "Our DFT code, r²SCAN single point, 3 runs (3 atoms): from 4 s (5×5×5 k-mesh) to 6 s (9×9×9 k-mesh) on 4 vCPUs (AMD EPYC), summing to 16 s.", "Our DFT code, r²SCAN relaxation (3 atoms, 6×6×6 k-mesh, 4 steps): 7 s on 4 vCPUs (AMD EPYC).", "Our DFT code, r²SCAN single point with band energies, 2 runs (3 atoms, 6×6×6 k-mesh): 5 s (bands at 9 k-points) and 6 s (bands at 46 k-points) on 4 vCPUs (AMD EPYC).", "Our DFT code, r²SCAN+SOC single point with band energies, 2 runs (3 atoms, 5×5×5 k-mesh): 7 s (with a search for the band edges over many further k-points) and 8 s (bands at 7 k-points) on 4 vCPUs (AMD EPYC).", "Together these used 4.5 vCPU-minutes."]}}